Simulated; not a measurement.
{"formula": "CuSi2P3", "space_group": "Imm2", "property": "plasma frequency and Fermi velocity", "method": {"name": "r²SCAN", "program": "The DFT code and BoltzTraP2 26.3.1", "known_error": "In our tests on 28 metals, its plasma frequencies missed the measured ones by 13% in the median and were mostly too high, most of all in the magnets Fe and FeSn, at 1.7 and 2.6 times the measured."}, "notes": ["BoltzTraP2 interpolated the bands from 6084 irreducible k-points. The sums over the Fermi surface are at 300 K, without spin–orbit coupling. The plasma frequency is Drude's, unscreened. All electrons are taken to have one mean free path λ, which isn't calculated. Correlations that make electrons heavier are left out."], "caution": "Some of these results are doubtful; see the notes after them.", "values": {"plasma_frequency_eV": 0.6, "rms_fermi_velocity_1e5_m_per_s": 2.22, "resistivity_times_mean_free_path_1e-16_ohm_m2": 347, "lowest_plasma_frequency_eV": 0.34, "highest_plasma_frequency_eV": 0.92, "resistivity_times_mean_free_path_along_best_axis_1e-16_ohm_m2": 164, "resistivity_times_mean_free_path_along_worst_axis_1e-16_ohm_m2": 809}, "structure": {"cell": {"a": 3.682, "b": 11.032, "c": 5.273}, "sites": [["Cu", "2a", 0, 0, 0], ["Si", "4d", 0, 0.3367, 0.0096], ["P", "2b", 0, 0.5, 0.2522], ["P", "4d", 0, 0.1664, 0.2505]], "relaxed_in": "r²SCAN", "starting_structure": "a calculated one from the Alexandria database"}, "ground_state": {"method": "r²SCAN", "program": "dft", "energy_above_hull_meV_per_atom": 5, "magnetic_order": "none"}, "notes_on_the_results": {"notes": ["The plasma frequency is 0.92 eV along a, 0.35 along c and 0.34 along b, with a root mean square of 0.60.", "The resistivity times λ is 164 × 10⁻¹⁶ Ω m² along a, 752 along c and 809 along b, with a harmonic mean of 347.", "In this method it has few carriers, whose number rests on a slight overlap of the bands, so these figures are only rough.", "The remaining notes are on the crystal's structure and ground state.", "The crystal lies 5 meV per atom above another structure of this formula, one from Alexandria in space group Cc.", "The ground state's bands, in r²SCAN, touch or overlap only slightly, and that functional can close a real gap."]}, "run_times": {"this_property": ["r²SCAN single point with band energies (6 atoms, 432 k-points, bands at 112 k-points): 14 s on 4 vCPUs (AMD EPYC).", "r²SCAN single point with band energies, 10 runs (6 atoms, 432 k-points): from 8 s (bands at 320 k-points) to 20 s (bands at 2,028 k-points) on 16 vCPUs, summing to 2.4 min.", "BoltzTraP2, band interpolation and Boltzmann transport, 4 runs (6 atoms, 2 bands): from 2 s (112 irreducible k-points) to 25 s (2,236 irreducible k-points) on 4 vCPUs (AMD EPYC), summing to 35 s.", "BoltzTraP2, band interpolation and Boltzmann transport (6 atoms, 2 bands, 6,084 irreducible k-points): 1.7 min on 32 vCPUs (AMD EPYC).", "Together these used 96 vCPU-minutes."]}}